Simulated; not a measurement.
{"formula": "SrNi3Rh4O12", "space_group": "Im-3", "property": "plasma frequency and Fermi velocity", "method": {"name": "r²SCAN+U (U = 2.4 eV on Ni)", "program": "The DFT code and BoltzTraP2 26.3.1", "known_error": "In our tests on 28 metals, its plasma frequencies missed the measured ones by 13% in the median and were mostly too high, most of all in the magnets Fe and FeSn, at 1.7 and 2.6 times the measured."}, "notes": ["BoltzTraP2 interpolated the bands from 396 irreducible k-points. The sums over the Fermi surface are at 300 K, without spin–orbit coupling. The plasma frequency is Drude's, unscreened. All electrons are taken to have one mean free path λ, which isn't calculated. Correlations that make electrons heavier are left out.", "These figures depend on the U, and this method can leave a real Mott insulator metallic.", "These are the figures of the magnetic order that is given, and can change much with that order.", "The remaining notes are on the crystal's structure and ground state.", "r²SCAN+U can choose the wrong magnetic order, or give one to a crystal that really has none."], "caution": "The crystal's structure or ground state is in some doubt; see the notes after the results.", "structure": {"cell": {"a": 7.464}, "sites": [["Sr", "2a", 0, 0, 0], ["Ni", "6b", 0, 0.5, 0.5], ["Rh", "8c", 0.25, 0.25, 0.25], ["O", "24g", 0, 0.1777, 0.3117]], "relaxed_in": "r²SCAN+U (U = 2.4 eV on Ni)", "starting_structure": "a calculated one from the Open Quantum Materials Database"}, "values": {"plasma_frequency_eV": 1.81, "rms_fermi_velocity_1e5_m_per_s": 1.95, "resistivity_times_mean_free_path_1e-16_ohm_m2": 31.8, "spin_polarisation_of_current_percent": 100}, "ground_state": {"method": "r²SCAN+U", "program": "dft", "energy_above_hull_meV_per_atom": 87, "magnetic_order": "ferrimagnetic", "kind_of_order_is_decided_in_this_method": false}, "notes_on_the_results": {"notes": ["The mean plasma frequency is 1.81 eV for the majority spin and 0.01 eV for the minority spin, which add in squares. In these sums the two spins have 0.34 and 0.00 states per eV and atom. With one relaxation time, the current's spin polarisation is 100%, in favour of the majority spin.", "The remaining notes are on the crystal's structure and ground state.", "The magnetic order is undecided, since the lowest states are too close to rank with confidence.", "The crystal comes out as a metal with its U, which suits insulators: a U favours moments, and an order of charges or orbitals that would open a gap can be missed.", "The ground state leaves out spin–orbit coupling, which is strong on Rh, and can change or remove the moments, and with them the order and any gap."]}, "run_times": {"this_property": ["r²SCAN+U single point with band energies, 7 runs (20 atoms, 8×8×8 k-mesh, spin-polarised): from 22 s (bands at 148 k-points) to 2.2 min (bands at 396 k-points) on 16 vCPUs, summing to 6.6 min.", "BoltzTraP2, band interpolation and Boltzmann transport, 4 runs (20 atoms, 13 bands): from 5 s (24 irreducible k-points) to 7 s (396 irreducible k-points) on 4 vCPUs (AMD EPYC), summing to 26 s.", "Together these used 1.8 vCPU-hours."]}}